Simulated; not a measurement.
{"formula": "ZrO2", "space_group": "P2_1/c", "property": "the elastic constants, and the bulk, shear and Young's moduli", "method": {"name": "small strains, starting from the crystal as relaxed in r²SCAN+rVV10", "program": "our DFT code", "run_in": "r²SCAN+rVV10", "as_run": ["Our DFT code strained the relaxed crystal, in r²SCAN+rVV10."], "by_quantity": ["bulk modulus: r²SCAN+rVV10, Hill's mean"], "in_general": "The cell is strained slightly along each independent direction, its atoms are relaxed, and the elastic constants are read from the stresses, in the ground state's own method and magnetic order. The moduli are Hill's means for a dense polycrystal at 0 K. They say how a perfect crystal gives at first, and nothing of when it yields or breaks. Our DFT code, VASP or ABINIT gives the forces and stresses, and our own scripts fit the constants to them. Outside our DFT code they also relax the atoms, and they correct VASP's stress for its cutoff."}, "notes": ["Our DFT code strained the relaxed crystal, in r²SCAN+rVV10."], "values": {"bulk_modulus_in_GPa": 170, "shear_modulus_in_GPa": 93, "Young's_modulus_in_GPa": 237}, "structure": {"cell": {"a": 5.128, "b": 5.233, "c": 5.29, "beta": 99.14}, "sites": [["Zr", "4e", 0.2234, 0.0413, 0.2902], ["O", "4e", 0.0521, 0.7416, 0.5196], ["O", "4e", 0.4259, 0.157, 0.6641]], "relaxed_in": "r²SCAN+rVV10", "starting_structure": "a measured one from the Crystallography Open Database"}, "notes_on_the_results": {"notes": ["Elastic constants in GPa (atoms relaxed under strains of about 1%, x along a and y in the plane of a and b): C₁₁ = 305, C₁₂ = 172, C₁₃ = 73.8, C₂₂ = 420, C₂₃ = 147, C₃₃ = 220, C₄₄ = 92.2, C₅₅ = 89.0, C₆₆ = 135, C₁₅ = 54.9, C₂₅ = −0.9, C₃₅ = 23.8, C₄₆ = −10.2.", "A polycrystal, by Hill's mean: bulk modulus 170 GPa, shear modulus 93.3 GPa, Young's modulus 237 GPa, Poisson's ratio 0.27."]}, "run_times": {"this_calculation": ["Our DFT code, r²SCAN+rVV10 relaxation in a fixed cell for the elastic constants, 9 runs (12 atoms, 126 k-points): from 5 s (1 step) to 70 s (5 steps) on 16 vCPUs, summing to 4.9 min."]}}